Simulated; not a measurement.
{"formula": "Sr4Ni", "space_group": "Cmce", "property": "one free layer's structure and bands, and the energy to peel it off the crystal", "method": {"name": "r²SCAN+rVV10", "program": "dft", "known_error": "In our tests its exfoliation energies lay within the wide scatter of measurements for three crystals and 35% under the one measurement for a fourth, and of gapless layers only graphene has been compared, whose work function it put 0.3 eV too low."}, "notes": ["The layer's values leave out spin–orbit coupling.", "The layer was relaxed with about 14 Å of vacuum between its images, keeping its symmetry, and wasn't tested for distortions or unstable vibrations. Its cell is converged to about 0.3% by its stress, with any steps made between relaxations in fixed cells.", "The space group and the ground state are the bulk crystal's, as are the sizes of the errors in the later notes, though their warnings about the method hold for the layer too."], "caution": "Some of these results are doubtful; see the notes after them.", "structure": {"free_layer": {"layer_group_in_its_standard_setting": "pman", "cell": {"a": 6.975, "b": 8.569, "gamma": 90.0}, "columns": ["element", "x", "y", "height_Å"], "atoms": [["Sr", 0.7315, 0.5, -2.374], ["Sr", 0.7685, 0.0, -2.374], ["Sr", 0.25, 0.25, -1.095], ["Sr", 0.25, 0.75, -1.095], ["Sr", 0.75, 0.25, 1.095], ["Sr", 0.75, 0.75, 1.095], ["Sr", 0.2315, 0.0, 2.374], ["Sr", 0.2685, 0.5, 2.374], ["Ni", 0.0, 0.0, 0.0], ["Ni", 0.5, 0.5, 0.0]], "relaxed_in": "r²SCAN+rVV10"}, "bulk_crystal": {"cell": {"a": 8.428, "b": 14.849, "c": 7.015}, "sites": [["Sr", "8e", 0.25, 0.0772, 0.25], ["Sr", "8f", 0, 0.1642, 0.7745], ["Ni", "4a", 0, 0, 0]], "relaxed_in": "r²SCAN+rVV10", "starting_structure": "a calculated one from the Alexandria database"}}, "values": {"exfoliation_energy_meV_per_Å2": 49.3, "exfoliation_energy_meV_per_atom": 291, "layer_band_gap_eV": 0.0, "layer_states_at_fermi_level_per_eV_per_atom": 0.9, "layer_work_function_eV": 2.6, "layer_magnetic_order": "none", "layer_thickness_between_outermost_nuclei_Å": 4.75, "layer_strain_when_freed_percent": {"least": -0.6, "greatest": 1.7}, "layer_spacing_in_the_crystal_Å": 7.42, "shortest_contact_between_layers_Å": 4.34}, "ground_state": {"method": "r²SCAN+rVV10", "program": "dft", "energy_above_hull_meV_per_atom": 52, "magnetic_order": "none"}, "notes_on_the_results": {"notes": ["Those differ slightly, which adds to the error of any difference between the runs, and can by itself fail a check.", "The shortest contact between the crystal's layers is Sr–Sr, which may be partly a chemical bond, unlike those in the van der Waals crystals of our tests."]}, "run_times": {"this_property": ["r²SCAN+rVV10 single point, 7 runs (10 atoms, 504 k-points): 19 to 38 s each on 16 vCPUs (AMD EPYC), summing to 3.4 min.", "r²SCAN+rVV10 single point, 4 runs (10 atoms, 56 k-points, cell with vacuum): from 32 s to 4.8 min (spin-polarised) on 16 vCPUs (AMD EPYC), summing to 10 min.", "r²SCAN+rVV10 relaxation in a fixed cell, 4 runs (10 atoms, 56 k-points, cell with vacuum): from 70 s (3 steps) to 2.0 min (5 steps) on 16 vCPUs (AMD EPYC), summing to 5.9 min.", "r²SCAN+rVV10 single point with band energies (10 atoms, 56 k-points, bands at 66 k-points, cell with vacuum): 48 s on 16 vCPUs (AMD EPYC).", "Together these used 5.4 vCPU-hours."]}}